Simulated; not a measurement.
{"formula": "HfNi15Sn4", "space_group": "P4/mmm", "property": "Bader charges", "method": {"name": "r²SCAN, with Bader's analysis of the density", "program": "our DFT code", "known_error": "In our tests on over 100 crystals, our DFT code's and VASP's mean charges of an element differed by 0.01 e in the median, and by about 0.3 e at most, in perchlorates, where our DFT code's match a calculation with all the electrons."}, "notes": ["Sites are numbered by element in the order of the structure's list, and are given only where an element's atoms differ by 0.05 e or more.", "A Bader charge is not an oxidation state: in a salt it's usually smaller, and in an alloy it also counts how the atoms share the space.", "Our own script averages the atoms' charges, and gives any maximum of the density on a bond between two like atoms of a non-metal or metalloid to those atoms.", "Electrons between the atoms, as in an electride, count as an atom's unless the density has a maximum there.", "The values leave out spin–orbit coupling."], "structure": {"cell": {"a": 3.694, "c": 18.395}, "sites": [["Hf", "1a", 0, 0, 0], ["Ni", "1c", 0.5, 0.5, 0], ["Ni", "2e", 0, 0.5, 0.5], ["Ni", "2h", 0.5, 0.5, 0.2006], ["Ni", "2h", 0.5, 0.5, 0.3997], ["Ni", "4i", 0, 0.5, 0.0998], ["Ni", "4i", 0, 0.5, 0.2998], ["Sn", "2g", 0, 0, 0.2], ["Sn", "2g", 0, 0, 0.4001]], "relaxed_in": "r²SCAN", "starting_structure": "a calculated one from the Alexandria database"}, "values": {"mean_charges_e": {"Hf": 1.59, "Ni": -0.26, "Sn": 0.57}, "charges_of_unlike_sites_e": {"Ni1": -0.49, "Ni2": -0.19, "Ni3": -0.2, "Ni4": -0.19, "Ni5": -0.36, "Ni6": -0.19}, "mean_basin_volumes_Å3": {"Hf": 11.9, "Ni": 12.0, "Sn": 14.8}}, "ground_state": {"method": "r²SCAN", "program": "our DFT code", "energy_above_hull_meV_per_atom": 6, "magnetic_order": "none"}, "run_times": {"this_property": ["Our DFT code, r²SCAN single point with Bader charges (20 atoms, 900 k-points): 67 s on 16 vCPUs (Intel Xeon)."]}}